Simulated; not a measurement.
{"series": "H going under Mo(321)", "what_changes": "the coverage", "about": "These values are gathered from the members' own records, and the series may have further members that aren't given here. A pair of members is compared in the methods that have both. The methods disagree on it if two put it in opposite orders, each by more than any stated margin, and it's otherwise too close to tell if one is within that margin. Signs are counted likewise. A percentage is null where the mean size is within the margin. Agreement between methods doesn't show that they're right.", "quantities": [{"quantity": "the shallow state's energy over that on the face, in eV", "methods_and_checks": ["Plane-wave PAW DFT in VASP 6.6.1, with its usual datasets at 450 eV. rev-vdW-DF2 made the structures, from the proposals of the learned potential PET-MAD. RPBE, BEEF-vdW and r²SCAN+rVV10 are single points on those, with all lengths scaled to each one's own lattice. The face is an ideal one, in a small cell with no other defect, and energies are electronic unless they say otherwise. The shallow zone is the first 2 to 3 Å under the face, and the deep one the next as many. The values are for one atom going under, while any others stay on the face. Our check against measurements, mostly quoted ones, had only lone atoms in pure metals, with no halogen and only two on a lattice site. It added the interstitials' zero-point energies. For the deepest H's energy against the enthalpy of solution in the bulk, in 14 cases (H), rev-vdW-DF2 was off by a mean 0.11 eV (24% of their mean size), and by 21% in the changes between them, which met our mark. The first figure is 42% in RPBE, 52% in BEEF-vdW and 23% in r²SCAN+rVV10. For the face's state against the deepest, beside the enthalpy of segregation, in 15 cases (C, S, Si and H), rev-vdW-DF2 was off by a mean 0.29 eV (23% of their mean size), and by 56% in the changes between them, which missed our mark. The first figure is 25% in RPBE, 25% in BEEF-vdW and 30% in r²SCAN+rVV10. Those on a lattice site were off by 0.70 eV (50%) and 0.75 eV (79%), against measurements that we had marked beforehand as weak. For the barriers against measured ones, most of which are of diffusion in the bulk and were set beside the inner hop's, in 15 cases (C, H, N and O), rev-vdW-DF2 was off by a mean 0.24 eV (18% of their mean size), and by 34% in the changes between them, which missed our mark. The first figure is 17% in RPBE, 19% in BEEF-vdW and 19% in r²SCAN+rVV10."], "members": [{"member": "1.8 on each nm²", "rev-vdW-DF2": 1.33, "RPBE": 1.35, "BEEF-vdW": 1.38, "r²SCAN+rVV10": 1.42}, {"member": "10.8 on each nm²", "note": "The top before the shallow state isn't on PET-MAD's lowest route, which gave none in DFT, so it may be too high. Its highest saddle lay under one of the two states. The top before the shallow state may be too high, as another route couldn't be settled in DFT. Its highest saddle lay under one of the two states.", "rev-vdW-DF2": 1.08, "RPBE": 1.04, "BEEF-vdW": 1.08, "r²SCAN+rVV10": 1.12}, {"member": "14.4 on each nm²", "rev-vdW-DF2": 0.84, "RPBE": 0.8, "BEEF-vdW": 0.82, "r²SCAN+rVV10": 0.87}], "agreement": {"margin": 0.05, "all methods": {"on_each_member's_sign": {"agree": 3, "disagree": 0}, "on_each_pair's_order": {"agree": 3, "disagree": 0}}, "RPBE against rev-vdW-DF2": {"on_each_member's_sign": {"agree": 3, "disagree": 0}, "on_each_pair's_order": {"agree": 3, "disagree": 0}, "mean_difference": -0.02, "mean_absolute_difference_as_percent_of_the_mean_size": 3.1, "mean_absolute_difference_in_changes_between_members_as_percent_of_their_mean_size": 12.2}, "BEEF-vdW against rev-vdW-DF2": {"on_each_member's_sign": {"agree": 3, "disagree": 0}, "on_each_pair's_order": {"agree": 3, "disagree": 0}, "mean_difference": 0.01, "mean_absolute_difference_as_percent_of_the_mean_size": 2.2, "mean_absolute_difference_in_changes_between_members_as_percent_of_their_mean_size": 14.3}, "r²SCAN+rVV10 against rev-vdW-DF2": {"on_each_member's_sign": {"agree": 3, "disagree": 0}, "on_each_pair's_order": {"agree": 3, "disagree": 0}, "mean_difference": 0.0533, "mean_absolute_difference_as_percent_of_the_mean_size": 4.9, "mean_absolute_difference_in_changes_between_members_as_percent_of_their_mean_size": 12.2}}}, {"quantity": "the deep state's energy over that on the face, in eV", "methods_and_checks": ["Plane-wave PAW DFT in VASP 6.6.1, with its usual datasets at 450 eV. rev-vdW-DF2 made the structures, from the proposals of the learned potential PET-MAD. RPBE, BEEF-vdW and r²SCAN+rVV10 are single points on those, with all lengths scaled to each one's own lattice. The face is an ideal one, in a small cell with no other defect, and energies are electronic unless they say otherwise. The shallow zone is the first 2 to 3 Å under the face, and the deep one the next as many. The values are for one atom going under, while any others stay on the face. Our check against measurements, mostly quoted ones, had only lone atoms in pure metals, with no halogen and only two on a lattice site. It added the interstitials' zero-point energies. For the deepest H's energy against the enthalpy of solution in the bulk, in 14 cases (H), rev-vdW-DF2 was off by a mean 0.11 eV (24% of their mean size), and by 21% in the changes between them, which met our mark. The first figure is 42% in RPBE, 52% in BEEF-vdW and 23% in r²SCAN+rVV10. For the face's state against the deepest, beside the enthalpy of segregation, in 15 cases (C, S, Si and H), rev-vdW-DF2 was off by a mean 0.29 eV (23% of their mean size), and by 56% in the changes between them, which missed our mark. The first figure is 25% in RPBE, 25% in BEEF-vdW and 30% in r²SCAN+rVV10. Those on a lattice site were off by 0.70 eV (50%) and 0.75 eV (79%), against measurements that we had marked beforehand as weak. For the barriers against measured ones, most of which are of diffusion in the bulk and were set beside the inner hop's, in 15 cases (C, H, N and O), rev-vdW-DF2 was off by a mean 0.24 eV (18% of their mean size), and by 34% in the changes between them, which missed our mark. The first figure is 17% in RPBE, 19% in BEEF-vdW and 19% in r²SCAN+rVV10."], "members": [{"member": "1.8 on each nm²", "rev-vdW-DF2": 1.31, "RPBE": 1.32, "BEEF-vdW": 1.36, "r²SCAN+rVV10": 1.39}, {"member": "10.8 on each nm²", "note": "The top before the shallow state isn't on PET-MAD's lowest route, which gave none in DFT, so it may be too high. Its highest saddle lay under one of the two states. The top before the shallow state may be too high, as another route couldn't be settled in DFT. Its highest saddle lay under one of the two states.", "rev-vdW-DF2": 1.25, "RPBE": 1.21, "BEEF-vdW": 1.25, "r²SCAN+rVV10": 1.3}, {"member": "14.4 on each nm²", "rev-vdW-DF2": 1.06, "RPBE": 1.01, "BEEF-vdW": 1.04, "r²SCAN+rVV10": 1.09}], "agreement": {"margin": 0.05, "all methods": {"on_each_member's_sign": {"agree": 3, "disagree": 0}, "on_each_pair's_order": {"agree": 3, "disagree": 0}}, "RPBE against rev-vdW-DF2": {"on_each_member's_sign": {"agree": 3, "disagree": 0}, "on_each_pair's_order": {"agree": 3, "disagree": 0}, "mean_difference": -0.0267, "mean_absolute_difference_as_percent_of_the_mean_size": 2.8, "mean_absolute_difference_in_changes_between_members_as_percent_of_their_mean_size": 24.0}, "BEEF-vdW against rev-vdW-DF2": {"on_each_member's_sign": {"agree": 3, "disagree": 0}, "on_each_pair's_order": {"agree": 3, "disagree": 0}, "mean_difference": 0.01, "mean_absolute_difference_as_percent_of_the_mean_size": 1.9, "mean_absolute_difference_in_changes_between_members_as_percent_of_their_mean_size": 28.0}, "r²SCAN+rVV10 against rev-vdW-DF2": {"on_each_member's_sign": {"agree": 3, "disagree": 0}, "on_each_pair's_order": {"agree": 3, "disagree": 0}, "mean_difference": 0.0533, "mean_absolute_difference_as_percent_of_the_mean_size": 4.4, "mean_absolute_difference_in_changes_between_members_as_percent_of_their_mean_size": 20.0}}}, {"quantity": "the barrier from the face to the shallow state, in eV"}, {"quantity": "the barrier from the shallow state to the deep state, in eV", "methods_and_checks": ["Plane-wave PAW DFT in VASP 6.6.1, with its usual datasets at 450 eV. rev-vdW-DF2 made the structures, from the proposals of the learned potential PET-MAD. RPBE, BEEF-vdW and r²SCAN+rVV10 are single points on those, with all lengths scaled to each one's own lattice. The face is an ideal one, in a small cell with no other defect, and energies are electronic unless they say otherwise. The shallow zone is the first 2 to 3 Å under the face, and the deep one the next as many. The values are for one atom going under, while any others stay on the face. Our check against measurements, mostly quoted ones, had only lone atoms in pure metals, with no halogen and only two on a lattice site. It added the interstitials' zero-point energies. For the deepest H's energy against the enthalpy of solution in the bulk, in 14 cases (H), rev-vdW-DF2 was off by a mean 0.11 eV (24% of their mean size), and by 21% in the changes between them, which met our mark. The first figure is 42% in RPBE, 52% in BEEF-vdW and 23% in r²SCAN+rVV10. For the face's state against the deepest, beside the enthalpy of segregation, in 15 cases (C, S, Si and H), rev-vdW-DF2 was off by a mean 0.29 eV (23% of their mean size), and by 56% in the changes between them, which missed our mark. The first figure is 25% in RPBE, 25% in BEEF-vdW and 30% in r²SCAN+rVV10. Those on a lattice site were off by 0.70 eV (50%) and 0.75 eV (79%), against measurements that we had marked beforehand as weak. For the barriers against measured ones, most of which are of diffusion in the bulk and were set beside the inner hop's, in 15 cases (C, H, N and O), rev-vdW-DF2 was off by a mean 0.24 eV (18% of their mean size), and by 34% in the changes between them, which missed our mark. The first figure is 17% in RPBE, 19% in BEEF-vdW and 19% in r²SCAN+rVV10."], "members": [{"member": "1.8 on each nm²", "rev-vdW-DF2": 0.23, "RPBE": 0.21, "BEEF-vdW": 0.21, "r²SCAN+rVV10": 0.23}, {"member": "14.4 on each nm²", "rev-vdW-DF2": 0.48, "RPBE": 0.48, "BEEF-vdW": 0.49, "r²SCAN+rVV10": 0.5}], "agreement": {"margin": 0.05, "all methods": {"on_each_member's_sign": {"agree": 2, "disagree": 0}, "on_each_pair's_order": {"agree": 1, "disagree": 0}}, "RPBE against rev-vdW-DF2": {"on_each_member's_sign": {"agree": 2, "disagree": 0}, "on_each_pair's_order": {"agree": 1, "disagree": 0}, "mean_difference": -0.01, "mean_absolute_difference_as_percent_of_the_mean_size": 2.8, "mean_absolute_difference_in_changes_between_members_as_percent_of_their_mean_size": 8.0}, "BEEF-vdW against rev-vdW-DF2": {"on_each_member's_sign": {"agree": 2, "disagree": 0}, "on_each_pair's_order": {"agree": 1, "disagree": 0}, "mean_difference": -0.005, "mean_absolute_difference_as_percent_of_the_mean_size": 4.2, "mean_absolute_difference_in_changes_between_members_as_percent_of_their_mean_size": 12.0}, "r²SCAN+rVV10 against rev-vdW-DF2": {"on_each_member's_sign": {"agree": 2, "disagree": 0}, "on_each_pair's_order": {"agree": 1, "disagree": 0}, "mean_difference": 0.01, "mean_absolute_difference_as_percent_of_the_mean_size": 2.8, "mean_absolute_difference_in_changes_between_members_as_percent_of_their_mean_size": 8.0}}}]}